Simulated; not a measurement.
{"formula": "Mg2CoPt9", "space_group": "P4/mmm", "property": "plasma frequency and Fermi velocity", "method": {"name": "r²SCAN", "program": "The DFT code and BoltzTraP2 26.3.1", "known_error": "In our tests on 28 metals, its plasma frequencies missed the measured ones by 13% in the median and were mostly too high, most of all in the magnets Fe and FeSn, at 1.7 and 2.6 times the measured."}, "notes": ["BoltzTraP2 interpolated the bands from 2669 irreducible k-points. The sums over the Fermi surface are at 300 K, without spin–orbit coupling. The plasma frequency is Drude's, unscreened. All electrons are taken to have one mean free path λ, which isn't calculated. Correlations that make electrons heavier are left out.", "These are the figures of the magnetic order that is given, and can change much with that order.", "The remaining notes are on the crystal's structure and ground state.", "r²SCAN can give a metal moments that are too large, or that the real one lacks, and can choose the wrong order."], "values": {"plasma_frequency_eV": 4.54, "rms_fermi_velocity_1e5_m_per_s": 3.86, "resistivity_times_mean_free_path_1e-16_ohm_m2": 9.99, "lowest_plasma_frequency_eV": 3.81, "highest_plasma_frequency_eV": 4.86, "resistivity_times_mean_free_path_along_best_axis_1e-16_ohm_m2": 8.73, "resistivity_times_mean_free_path_along_worst_axis_1e-16_ohm_m2": 14.0}, "structure": {"cell": {"a": 3.901, "c": 11.759}, "sites": [["Mg", "2g", 0, 0, 0.3324], ["Co", "1a", 0, 0, 0], ["Pt", "1c", 0.5, 0.5, 0], ["Pt", "2e", 0, 0.5, 0.5], ["Pt", "2h", 0.5, 0.5, 0.3316], ["Pt", "4i", 0, 0.5, 0.162]], "relaxed_in": "r²SCAN", "starting_structure": "a calculated one from the Alexandria database"}, "ground_state": {"method": "r²SCAN", "program": "dft", "energy_above_hull_meV_per_atom": 0, "magnetic_order": "antiferromagnetic"}, "notes_on_the_results": {"notes": ["The plasma frequency is 4.86 eV in the ab plane and 3.81 along c, with a root mean square of 4.54. On their own k-mesh, these sums have 0.79 states per eV and atom at the Fermi level.", "The resistivity times λ is 8.73 × 10⁻¹⁶ Ω m² in the ab plane and 14.0 along c, with a harmonic mean of 9.99."]}, "run_times": {"this_property": ["r²SCAN single point with band energies, 30 runs (24 atoms, 243 k-points, spin-polarised): from 37 s (bands at 30 k-points) to 2.5 min (bands at 243 k-points) on 16 vCPUs (AMD EPYC), summing to 55 min.", "BoltzTraP2, band interpolation and Boltzmann transport, 6 runs (24 atoms): from 7 s (30 bands, 30 irreducible k-points) to 76 s (34 bands, 2,669 irreducible k-points) on 4 vCPUs (Intel Xeon), summing to 2.3 min.", "Together these used 15 vCPU-hours."]}}